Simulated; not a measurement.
{"material": "amorphous Zr₅₀Hf₃₀La₂₀ oxynitride with 15% N", "nominal_atomic_percent": {"Hf": 10.84, "La": 7.23, "N": 9.58, "O": 54.29, "Zr": 18.07}, "how_its_cells_were_made": "The learned potential PET-MAD-S 1.6 cooled 6 melts of about 100 atoms (starting temperature 4200 to 4500 K) at 93 to 98 K/ps, with its pressure corrected to DFT's, to 45% of their starting temperature, and then to 300 K in a few ps. VASP, in r²SCAN+rVV10 without spin, then relaxed each glass's atoms and volume at 0 K. Springs kept the hot anions from pairing. So fast a quench leaves more disorder than a real glass has, and the composition may really crystallise or unmix.", "cell": "Number 1 of 6. One cell's values scatter about the glass's.", "atoms_in_the_cell": {"Hf": 11, "La": 8, "N": 10, "O": 55, "Zr": 18}, "structure": {"method": "A learned potential's quench, last relaxed in r²SCAN+rVV10 by our DFT code.", "cubic_cell_side_angstrom": 11.13, "positions_angstrom": {"Hf": [[4.53, 3.73, 10.38], [9.32, 1.0, 2.32], [9.07, 8.94, 1.37], [5.86, 1.38, 0.9], [7.98, 3.29, 10.74], [0.77, 7.63, 2.37], [6.05, 9.23, 9.81], [9.33, 1.05, 5.92], [9.42, 5.53, 2.19], [7.95, 8.7, 7.24], [4.15, 9.63, 6.58]], "La": [[4.12, 9.41, 2.16], [0.89, 3.94, 4.98], [3.16, 0.21, 9.75], [6.26, 0.38, 4.69], [6.5, 5.15, 7.81], [6.01, 5.99, 1.41], [1.98, 0.19, 4.4], [3.04, 7.53, 10.12]], "N": [[8.88, 10.25, 2.93], [7.92, 9.18, 10.8], [6.15, 3.49, 0.55], [9.48, 4.07, 0.81], [10.87, 8.16, 6.13], [4.87, 0.51, 7.14], [8.76, 1.9, 4.1], [2.15, 9.49, 6.07], [6.79, 7.68, 8.63], [1.8, 0.65, 7.71]], "O": [[3.48, 2.58, 9.09], [7.29, 10.4, 8.41], [5.85, 7.91, 2.96], [8.15, 7.65, 5.33], [4.37, 5.41, 9.02], [10.36, 6.51, 10.04], [7.88, 1.6, 1.08], [2.5, 9.66, 0.17], [3.9, 2.09, 0.53], [2.82, 5.27, 5.66], [10.87, 10.88, 5.28], [1.69, 3.41, 7.33], [4.01, 7.79, 5.35], [9.9, 4.9, 4.14], [6.12, 9.07, 6.13], [11.0, 8.64, 0.82], [1.8, 3.91, 0.34], [1.24, 1.0, 10.91], [8.4, 6.93, 1.02], [8.19, 1.48, 9.63], [2.37, 7.03, 7.57], [8.27, 4.59, 6.2], [4.22, 9.27, 8.69], [7.54, 1.68, 6.65], [10.18, 0.4, 7.98], [0.24, 1.16, 2.32], [7.64, 5.26, 9.99], [2.04, 3.52, 2.91], [5.89, 5.51, 5.36], [9.53, 8.99, 8.59], [1.18, 9.48, 3.01], [4.27, 5.23, 3.06], [3.06, 2.38, 5.1], [5.95, 2.82, 4.38], [3.96, 5.35, 0.4], [7.57, 5.05, 2.96], [9.93, 10.87, 0.44], [1.42, 5.63, 9.31], [4.5, 3.8, 6.88], [4.21, 10.46, 4.58], [2.59, 7.32, 1.52], [9.07, 6.67, 7.75], [8.44, 10.28, 5.83], [5.61, 0.24, 10.35], [5.08, 8.23, 0.13], [9.92, 7.64, 3.1], [0.27, 5.68, 6.57], [1.47, 6.43, 3.84], [5.65, 0.15, 2.38], [10.65, 2.49, 6.32], [0.32, 5.78, 1.52], [6.19, 3.14, 9.06], [10.54, 3.29, 9.47], [2.66, 0.32, 2.11], [1.03, 8.8, 8.85]], "Zr": [[0.13, 7.05, 8.28], [0.87, 10.51, 1.05], [8.42, 7.13, 9.91], [1.95, 7.39, 5.63], [7.78, 3.71, 4.47], [0.31, 2.11, 8.14], [0.55, 9.99, 7.27], [5.92, 7.45, 4.84], [3.4, 1.98, 7.08], [9.02, 10.71, 9.7], [2.82, 5.03, 7.74], [9.74, 9.22, 4.6], [2.59, 5.26, 1.91], [0.04, 4.69, 10.74], [4.39, 4.12, 4.8], [6.51, 1.25, 8.28], [1.98, 2.13, 1.38], [9.57, 6.16, 5.82]]}}, "density": {"method": "The volume that VASP's r²SCAN+rVV10 gave after the learned potential's quench.", "known_error": "It was 4% from the measured density (root mean square) in 45 oxide glasses and dense films.", "g_per_cm3": 6.91}, "thermal_conductivity": {"method": "Calculated by the harmonic theory of Allen and Feldman, in r²SCAN+rVV10 without spin, by our plane-wave PAW DFT code. That relaxed the cell's atoms again at its volume, to 0.003 eV/Å, and found its force constants by perturbation theory, at 500 eV and Γ. They were interpolated to 4×4×4 wavevectors, with the long-ranged forces of the Born charges. A mode's diffusivity sums its couplings to the others by the heat flux, and we gave that sum's delta function a Gaussian's standard deviation of 1 meV, which is four spacings of the lower half of the modes. The modes have Bose–Einstein statistics, and the structure is frozen at every temperature. Anharmonicity, the long free paths of sound waves, any electrons' heat and a film's interfaces are left out.", "known_error": "It usually reads low, and it failed its check on films. For about 55 bulk oxide glasses at room temperature, it gave a median 0.8 of the measured value, and 0.65 to 1.1 for eight in ten. About a quarter of those were measured as diffusivities, which we multiplied by our own heat capacities. For 19 oxide and nitride films the median was 0.8 too, but that range was 0.5 to 1.6, and it predicted the changes between one laboratory's films no better than assuming none. In–Zn and In–Ga–Zn oxides read 0.45 to 0.75, and no oxide of Hf or Zr could be checked. Other temperatures are nearly unchecked, and the cold values can be much lower still, as Si₃N₄'s was at 100 K.", "at_300_k_w_per_m_k": 0.806, "along_x_y_and_z_at_300_k_w_per_m_k": [0.799, 0.839, 0.779], "by_temperature_w_per_m_k": {"100 K": 0.411, "150 K": 0.564, "200 K": 0.675, "250 K": 0.752, "300 K": 0.806, "400 K": 0.872, "500 K": 0.908, "600 K": 0.929}}, "dielectric_response": {"method": "Perturbation theory in r²SCAN+rVV10 by our DFT code, on a shifted 2×2×2 mesh, with the ions' part from the harmonic modes at Γ. One soft mode can dominate that part in a cell.", "known_error": "These weren't themselves checked against measurements. In 356 oxide cells both constants were a median 2% above those of a method in VASP, whose static constant erred by about 25% against measured oxides. That one was 1.6 to 1.8 times too high for five of nine films with much La or Zr, and only 0.4 to 0.6 of the four highest measured constants, those of Nb₂O₅, SrTa₂O₆, LaLuO₃ and a bismuth borate.", "electronic_dielectric_constant": 4.95, "static_dielectric_constant": 23.7, "mean_born_charges_e": {"Hf": 4.86, "La": 4.31, "N": -3.28, "O": -2.64, "Zr": 5.01}}, "run_times": ["r²SCAN+rVV10 relaxation, perturbation theory with a field and Allen–Feldman sums in our DFT code (102 atoms): 922 s on 16 vCPUs (AMD EPYC)."]}